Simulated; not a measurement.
{"formula": "Sr6Y2Ga4O15", "space_group": "C2", "property": "point defect", "of": {"defect": "Ga on Y's site"}, "method": {"name": "HSE06 supercell at one k-point, with the atoms held where r²SCAN left them after a search in PBEsol, and corrected for its size", "program": "VASP 6.6.1, with our DFT code for the band gap and the permittivities, and pydefect 0.10.1 for the correction"}, "notes": ["Charges from +4 to −2 were calculated, in a supercell of 81 atoms whose images lie 9.7 Å apart. There, at one mean-value k-point, away from Γ, VASP relaxed 24 defect structures with PBEsol, and then, with r²SCAN, the best at each charge that the defect held. A relaxation stops, often at its first step in the second functional, once it is predicted to gain under 4 meV more in the first or 8 meV in the second, and that gain is counted. One that runs out of steps may have up to 50 meV left. The size correction (after Kumagai and Oba) uses a static permittivity of 14 to 26 by axis.", "An electron that might trap itself beside it wasn't sought.", "The remaining notes are on the crystal's structure and ground state.", "The gap in r²SCAN is typically 20 to 30% too narrow, by our tests."], "caution": "Some of these results are doubtful; see the notes after them.", "values": {"stable_charges": null, "transition_levels": null}, "structure": {"cell": {"a": 17.705, "b": 5.808, "c": 7.825, "beta": 90.61}, "sites": [["Sr", "2a", 0, 0, 0], ["Sr", "2b", 0, 0.9406, 0.5], ["Sr", "4c", 0.1581, 0.5839, 0.97], ["Sr", "4c", 0.1764, 0.562, 0.503], ["Y", "4c", 0.1569, 0.0553, 0.2458], ["Ga", "4c", 0.0124, 0.51, 0.2348], ["Ga", "4c", 0.1898, 0.0695, 0.7585], ["O", "2a", 0, 0.5402, 0], ["O", "4c", 0.0404, 0.2116, 0.2696], ["O", "4c", 0.0738, 0.6372, 0.6862], ["O", "4c", 0.0919, 0.718, 0.2659], ["O", "4c", 0.1356, 0.0378, 0.9558], ["O", "4c", 0.1631, 0.0563, 0.5302], ["O", "4c", 0.2331, 0.3515, 0.2222], ["O", "4c", 0.2378, 0.3517, 0.7705]], "relaxed_in": "r²SCAN", "starting_structure": "a guess, made by putting other elements into another crystal's structure, and relaxing or resizing it with learned potentials"}, "ground_state": {"method": "r²SCAN", "program": "our DFT code", "energy_above_hull_meV_per_atom": 0, "magnetic_order": "none"}, "notes_on_the_results": {"notes": ["VASP then ran HSE06 on five of the defect's structures and on the perfect cell, with the atoms held. Those are the states that were stable in r²SCAN or might become so, and the hybrid hasn't tested any other charge. The valence-band top is the perfect cell's highest level, moved by r²SCAN's step from its k-point to the true top, and the gap of 5.2 eV is HSE06's by our DFT code.", "Its levels in HSE06 aren't settled, since the study in r²SCAN, with self-interaction taken out, traps a hole on it, and the hybrid binds it less than that study does, and by under 0.6 eV if at all, on a structure from that study.", "Counting from the valence-band top, the study from r²SCAN's energies, in the same gap, has (+2/+1) unsettled at 0.53 eV; (+1/0) at 0.97 eV; (0/−2) at 4.42 eV. That study's energy at a charge of +1 isn't plain r²SCAN's, whose self-interaction tends to spread a carrier. The trapped hole's energy is taken from its orbital, as calculated in the same structure without that carrier. Not all of that study's levels are settled.", "These further numbers aren't settled. By HSE06's own states, at +2, +1, 0, −1 and −2, the metastable (+1/0) lies 0.48 eV above the valence-band top, (+2/0) lies 0.85 eV above the valence-band top and (0/−2) lies 0.79 eV below the conduction-band bottom."], "on_the_method": {"known_error": "This sort of defect wasn't checked systematically, but donors' levels deeper than 0.1 eV were 0.3 eV from measured ones on average, and anion vacancies' 0.5 eV."}}, "run_times": {"this_property": ["Our DFT code, r²SCAN single point (27 atoms, 24 k-points): 29 s on 4 vCPUs (AMD EPYC).", "Our DFT code, HSE06 single point with band energies (27 atoms, 15 k-points, bands at 2 k-points): 1.8 min on 16 vCPUs (AMD EPYC).", "Our DFT code, r²SCAN single point with band energies (27 atoms, 50 k-points, bands at 4 k-points): 13 s on 16 vCPUs (AMD EPYC).", "Our DFT code, r²SCAN DFPT Γ-point phonons, permittivity and Born charges with their ground state (27 atoms, 24 k-points, further k-points of its own for the field's response): 2.1 min on 16 vCPUs (AMD EPYC).", "pydefect, finite-size charge corrections, 35 runs: 2 to 7 s each on 4 vCPUs, summing to 1.8 min.", "Its runs, timed or not, include those on the perfect crystal, and the semilocal search for the defect's structures."]}}